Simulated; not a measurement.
{"formula": "InCrSnCl6", "space_group": "P312", "property": "Bader charges", "method": {"name": "r²SCAN+U+rVV10 (U = 1 eV on Cr), with Bader's analysis of the density", "program": "our DFT code", "known_error": "In our tests on over 100 crystals, our DFT code's and VASP's mean charges of an element differed by 0.01 e in the median, and by about 0.3 e at most, in perchlorates, where our DFT code's match a calculation with all the electrons."}, "notes": ["A Bader charge is not an oxidation state: in a salt it's usually smaller, and in an alloy it also counts how the atoms share the space.", "Our own script averages the atoms' charges, and gives any maximum of the density on a bond between two like atoms of a non-metal or metalloid to those atoms.", "The values leave out spin–orbit coupling.", "The remaining notes are on the crystal's structure and ground state.", "In our tests on five chlorides and bromides, the gap in r²SCAN with a U was up to 1.5 eV too narrow.", "r²SCAN+U+rVV10 can choose the wrong magnetic order, or give one to a crystal that really has none."], "structure": {"cell": {"a": 6.859, "c": 6.34}, "sites": [["In", "1a", 0, 0, 0], ["Cr", "1d", "1/3", "2/3", 0.5], ["Sn", "1f", "2/3", "1/3", 0.5], ["Cl", "6l", 0.0503, 0.3902, 0.2804]], "relaxed_in": "r²SCAN+U+rVV10 (U = 1 eV on Cr)", "starting_structure": "a calculated one from the Alexandria database"}, "values": {"mean_charges_e": {"In": 0.87, "Cr": 1.65, "Sn": 1.36, "Cl": -0.65}, "mean_basin_volumes_Å3": {"In": 30.4, "Cr": 9.3, "Sn": 22.8, "Cl": 31.5}}, "ground_state": {"method": "r²SCAN+U+rVV10", "program": "our DFT code", "energy_above_hull_meV_per_atom": 87, "magnetic_order": "antiferromagnetic"}, "notes_on_the_results": {"notes": ["The basins leave out 3% of the cell, where the density is under 0.001 electrons per bohr³."]}, "run_times": {"this_property": ["Our DFT code, r²SCAN+U+rVV10 single point with Bader charges (18 atoms, 96 k-points, spin-polarised): 50 s on 16 vCPUs (Intel Xeon)."]}}